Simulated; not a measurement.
{"material": "amorphous SiO₂/largely crystalline HfO₂ with an oxide layer of 75% Al and 25% Ti", "family": "dipole layers between amorphous silica and largely crystalline hafnia", "design": {"dopant": "Al", "codopant": "Ti", "share": 25}, "added_cations_1e14_per_cm2": {"Al": 5.44, "Ti": 1.81}, "method": "Learned potentials made this structure. NEP89 quenched the two films, and PET-MAD relaxed them, and then, with every mass set to 25 u, melted the middle of the stack at 5000 K, held it at 3200 K for 4.5 ps, cooled it to 1400 K in 9 ps and then to 100 K, and relaxed it. r²SCAN at 500 eV (PAW, Γ point, dipole correction) then relaxed it for up to 12 steps, towards 0.12 eV/Å. Atoms tagged 0 stayed where the potentials put them, and those tagged 2 moved as one body. The undoped stacks' and crystalline oxides' values were calculated beforehand in the DFT code, with the same PAW files. A threshold shift is the vacuum step of a blank, which is the same stack with a layer of HfO₂, less this stack's.", "check_against_measurements": "This method missed its check: for six elements, differences between mean shifts were 0.32 V off, where 0.25 was allowed and predicting no change gives 0.44. That supports a large change's direction, and not its size. The other quantities are unchecked. Measured with Al alone, in other stacks: +40 mV for each 10¹⁴/cm² (Suarez-Segovia et al., IEEE Electron Device Letters), and +0.12 V for 0.56 nm of its oxide (Zheng et al., IEEE Transactions on Electron Devices, 2022). Measured with Ti alone, in other stacks: about +0.25 V for 1 nm of its oxide (Maeng et al., Applied Physics Letters 96, 082905, 2010).", "limits": "There is no silicon channel, gate metal or fixed charge, and the layer was put at the interface by hand. The potentials have no explicit long-range electrostatics. PET-MAD's energies favour large dipoles more than r²SCAN's do, so it probably exaggerates differences between layers. The slab's free faces can set its gap. The melt's height is fixed by an assumed volume for each oxide, which the added thickness mostly repeats.", "note": "This is one small glass. Its step scatters from glass to glass by 0.6 to 1.2 V, depending on the layer, so only the mean of many is a prediction. A state's shares are as the DFT code divides it among the atoms, and another division would give other shares.", "zero_of_the_shifts": "The blank only adds HfO₂ to HfO₂, which should shift nothing, yet its vacuum step lies 0.26 ± 0.05 V from that of the stack with no layer, for an unknown cause. So the zero of these shifts is unsure by about that much, and those from the blank were mostly more negative than the measured ones.", "threshold_shift_of_all_cells_V": {"mean": 0.167, "standard_error": 0.069, "cells": 128, "mean_from_the_stack_with_no_layer": 0.431}, "r2SCAN": {"vacuum_step_hafnia_less_silica_eV": -1.541, "slab_gap_eV": 3.016, "highest_filled_state_shares": {"Si": 0.0, "O": 0.95, "Hf": 0.05, "Ti": 0.0, "Al": 0.0}, "lowest_empty_state_shares": {"Si": 0.0, "O": 0.2, "Hf": 0.03, "Ti": 0.76, "Al": 0.01}, "threshold_shift_V": 0.274, "largest_force_left_eV_per_angstrom": 0.116, "dopants": {"Al": {"effective_coordination_number": 4.2, "oxygen_bond_angstrom": 1.797, "share_of_its_oxygens_on_Si": 0.32, "share_of_its_oxygens_on_Hf": 0.47}, "Ti": {"effective_coordination_number": 4.38, "oxygen_bond_angstrom": 1.921, "share_of_its_oxygens_on_Si": 0.12, "share_of_its_oxygens_on_Hf": 0.62}}, "Si_O_Si_bridges": 44, "oxygens_on_one_Si": 8, "O_O_bonds": 0}, "structure_from_the_learned_potentials": {"cell_angstrom": [10.5, 10.5, 29.0], "elements": "Si O Si O O O O O O Si O O Si O O O Si O O O Si O O O Si O O O O O Si O Si Si Si Si Si Si O O O O O Si Si O O O Si O O Si O Si Si O O Si O Si O O O O Si O O O O O Si O O O O Hf O O O O Hf O O Hf O Hf Hf O O O O O Hf O Hf O Hf O Hf Hf Hf O Hf O Hf O Hf O Hf O O Hf O O Hf O Hf O O O O O O Hf Hf Hf Hf O O O O Hf O O O O O O O O O Hf O O O O O O O O O Ti Al O Al O Al O Al Al O O O Al Ti", "tags": "110101100111101110000000111110101111000111001001001010011001101110010001122221121222121211112112111212122211222112112211121112211222222211112212111111111111111111111", "positions_angstrom": [[6.734, 5.962, 12.305], [9.603, 3.575, 11.028], [9.562, 9.841, 6.745], [1.164, 9.639, 12.846], [8.583, 8.67, 6.137], [9.388, 8.546, 14.078], [10.491, 1.08, 11.639], [3.155, 3.699, 8.301], [9.185, 4.072, 6.041], [2.601, 6.805, 14.087], [2.145, 0.091, 10.553], [9.458, 7.811, 9.719], [7.835, 7.812, 9.935], [2.905, 9.26, 8.033], [4.312, 9.373, 9.927], [6.464, 2.977, 10.771], [2.715, 9.342, 9.653], [1.441, 1.63, 7.736], [7.373, 2.01, 6.22], [2.531, 6.176, 7.75], [7.741, 3.559, 6.672], [5.068, 5.57, 8.03], [2.299, 7.861, 5.81], [6.284, 1.317, 8.492], [1.465, 0.511, 11.99], [1.426, 3.193, 10.089], [7.446, 6.537, 10.928], [5.873, 2.459, 13.468], [8.186, 2.032, 12.535], [8.574, 0.166, 7.762], [5.426, 9.109, 11.053], [7.752, 3.458, 8.327], [4.089, 6.267, 11.518], [7.183, 2.361, 9.421], [6.949, 3.084, 12.368], [9.257, 2.017, 11.302], [7.122, 0.737, 7.235], [2.515, 6.272, 6.133], [0.587, 4.054, 7.756], [0.992, 4.319, 12.628], [5.347, 10.237, 12.156], [3.525, 5.696, 10.128], [2.121, 0.061, 5.832], [1.067, 1.28, 6.167], [0.234, 8.398, 13.227], [4.037, 5.784, 5.656], [10.129, 0.573, 5.833], [1.685, 8.1, 10.029], [3.575, 5.255, 8.585], [0.416, 9.106, 7.257], [7.472, 4.569, 12.77], [7.108, 8.424, 6.836], [1.254, 2.894, 15.246], [5.492, 5.781, 6.47], [1.964, 9.177, 6.707], [6.997, 9.03, 10.628], [4.914, 7.65, 11.533], [1.657, 3.068, 8.472], [7.347, 8.009, 8.396], [0.582, 4.24, 11.07], [5.256, 5.281, 12.039], [6.373, 9.893, 6.677], [2.853, 6.41, 12.536], [0.564, 5.674, 10.281], [0.334, 7.268, 10.428], [0.985, 2.749, 5.458], [1.237, 5.369, 5.585], [8.448, 1.521, 9.998], [6.233, 7.219, 6.204], [6.572, 4.59, 6.144], [0.334, 4.105, 6.155], [10.45, 7.483, 11.966], [1.771, 9.643, 18.352], [2.428, 8.128, 21.721], [0.665, 3.194, 23.536], [4.177, 7.014, 22.008], [5.922, 5.608, 21.522], [4.322, 9.89, 19.162], [4.159, 1.838, 19.812], [7.681, 0.387, 23.473], [5.849, 0.805, 19.267], [4.173, 3.198, 23.535], [0.671, 0.385, 23.479], [4.17, 1.763, 22.01], [9.924, 3.489, 17.473], [0.677, 7.011, 22.015], [2.601, 5.572, 19.282], [7.668, 3.197, 23.532], [6.043, 7.26, 17.97], [4.752, 8.977, 16.403], [0.604, 1.388, 19.9], [7.358, 4.499, 18.427], [9.419, 4.347, 23.11], [7.73, 6.097, 15.898], [6.09, 5.609, 19.352], [2.415, 0.351, 21.525], [8.003, 8.036, 18.345], [0.325, 8.679, 16.481], [8.297, 4.193, 16.697], [2.419, 4.346, 23.11], [9.338, 0.529, 19.367], [5.92, 2.879, 21.715], [9.587, 7.198, 15.573], [4.169, 5.638, 23.476], [0.667, 1.761, 22.008], [4.183, 8.446, 23.536], [7.692, 0.327, 16.463], [0.922, 6.599, 19.84], [5.922, 4.348, 23.104], [7.676, 8.447, 23.534], [5.927, 8.131, 21.713], [4.238, 8.187, 18.157], [7.753, 2.371, 15.953], [9.42, 5.607, 21.529], [0.648, 7.909, 18.358], [7.675, 1.608, 19.854], [9.43, 9.599, 23.105], [9.43, 8.129, 21.721], [4.437, 4.818, 18.383], [5.887, 1.229, 17.257], [4.281, 0.657, 14.595], [0.681, 8.444, 23.542], [7.79, 8.625, 16.297], [6.221, 7.337, 15.475], [2.47, 0.762, 19.33], [7.672, 1.763, 22.004], [5.93, 9.596, 23.105], [10.084, 5.244, 15.209], [7.551, 6.953, 19.929], [5.924, 0.354, 21.522], [7.668, 5.639, 23.482], [7.676, 7.014, 22.009], [4.173, 0.387, 23.478], [2.418, 2.875, 21.724], [9.425, 0.354, 21.518], [2.413, 5.603, 21.526], [1.736, 1.544, 17.603], [7.361, 10.002, 18.502], [4.19, 6.842, 19.876], [2.098, 0.068, 15.525], [0.671, 5.636, 23.487], [2.428, 9.596, 23.11], [9.651, 9.034, 19.233], [9.419, 2.881, 21.716], [6.629, 6.996, 13.568], [2.481, 5.381, 14.919], [2.272, 1.478, 12.972], [9.671, 0.501, 17.273], [5.845, 3.974, 16.247], [4.685, 6.162, 15.955], [3.791, 2.873, 15.634], [5.677, 2.346, 15.637], [1.05, 3.101, 17.044], [1.054, 7.369, 14.252], [0.955, 4.44, 14.373], [6.809, 0.235, 14.752], [2.61, 1.689, 14.703], [2.15, 4.362, 17.669], [3.594, 9.628, 15.205], [0.903, 10.417, 16.834], [3.533, 8.077, 14.399], [2.552, 7.092, 17.884], [9.518, 6.865, 17.672], [5.676, 0.66, 13.5], [3.947, 4.623, 16.496]]}, "structure_after_r2SCAN": {"cell_angstrom": [10.5, 10.5, 29.0], "elements": "Si O Si O O O O O O Si O O Si O O O Si O O O Si O O O Si O O O O O Si O Si Si Si Si Si Si O O O O O Si Si O O O Si O O Si O Si Si O O Si O Si O O O O Si O O O O O Si O O O O Hf O O O O Hf O O Hf O Hf Hf O O O O O Hf O Hf O Hf O Hf Hf Hf O Hf O Hf O Hf O Hf O O Hf O O Hf O Hf O O O O O O Hf Hf Hf Hf O O O O Hf O O O O O O O O O Hf O O O O O O O O O Ti Al O Al O Al O Al Al O O O Al Ti", "tags": "110101100111101110000000111110101111000111001001001010011001101110010001122221121222121211112112111212122211222112112211121112211222222211112212111111111111111111111", "positions_angstrom": [[6.866, 5.907, 12.233], [9.673, 3.558, 11.004], [9.562, 9.841, 6.745], [1.316, 9.616, 12.785], [8.583, 8.67, 6.137], [9.55, 8.6, 14.057], [10.629, 1.068, 11.584], [3.155, 3.699, 8.301], [9.185, 4.072, 6.041], [2.686, 6.748, 14.02], [2.285, 0.078, 10.512], [9.534, 7.722, 9.582], [7.924, 7.751, 9.882], [2.905, 9.26, 8.033], [4.414, 9.268, 9.87], [6.55, 2.929, 10.772], [2.808, 9.302, 9.641], [1.441, 1.63, 7.736], [7.373, 2.01, 6.22], [2.531, 6.176, 7.75], [7.741, 3.559, 6.672], [5.068, 5.57, 8.03], [2.299, 7.861, 5.81], [6.284, 1.317, 8.492], [1.609, 0.498, 11.941], [1.47, 3.164, 10.087], [7.545, 6.448, 10.833], [6.058, 2.392, 13.44], [8.323, 1.973, 12.485], [8.574, 0.166, 7.762], [5.535, 9.047, 11.005], [7.752, 3.458, 8.327], [4.205, 6.218, 11.492], [7.236, 2.332, 9.405], [7.1, 3.04, 12.331], [9.377, 1.983, 11.24], [7.122, 0.737, 7.235], [2.515, 6.272, 6.133], [0.587, 4.054, 7.756], [1.094, 4.266, 12.605], [5.446, 10.209, 12.076], [3.58, 5.674, 10.125], [2.121, 0.061, 5.832], [1.067, 1.28, 6.167], [0.337, 8.411, 13.137], [4.037, 5.784, 5.656], [10.129, 0.573, 5.833], [1.764, 8.078, 10.025], [3.575, 5.255, 8.585], [0.416, 9.106, 7.257], [7.607, 4.526, 12.728], [7.108, 8.424, 6.836], [1.506, 2.81, 15.176], [5.492, 5.781, 6.47], [1.964, 9.177, 6.707], [7.124, 8.955, 10.647], [5.022, 7.603, 11.529], [1.657, 3.068, 8.472], [7.347, 8.009, 8.396], [0.653, 4.22, 11.063], [5.378, 5.232, 12.0], [6.373, 9.893, 6.677], [2.961, 6.338, 12.488], [0.65, 5.662, 10.303], [0.396, 7.256, 10.364], [0.985, 2.749, 5.458], [1.237, 5.369, 5.585], [8.534, 1.507, 9.948], [6.233, 7.219, 6.204], [6.572, 4.59, 6.144], [0.334, 4.105, 6.155], [10.421, 7.574, 11.862], [2.141, 9.529, 18.189], [2.782, 8.029, 21.565], [1.019, 3.096, 23.38], [4.531, 6.915, 21.851], [6.276, 5.509, 21.366], [4.676, 9.797, 19.014], [4.5, 1.75, 19.664], [8.035, 0.289, 23.317], [6.193, 0.727, 19.125], [4.527, 3.1, 23.378], [1.025, 0.287, 23.322], [4.524, 1.664, 21.853], [10.211, 3.333, 17.404], [1.031, 6.913, 21.858], [2.915, 5.488, 19.156], [8.023, 3.098, 23.376], [6.353, 7.2, 17.817], [5.026, 8.886, 16.241], [0.96, 1.288, 19.755], [7.682, 4.476, 18.229], [9.773, 4.248, 22.953], [7.992, 6.04, 15.765], [6.428, 5.545, 19.185], [2.769, 0.252, 21.368], [8.329, 8.001, 18.233], [0.634, 8.595, 16.35], [8.671, 4.114, 16.517], [2.773, 4.247, 22.953], [9.68, 0.488, 19.206], [6.275, 2.78, 21.558], [9.819, 7.154, 15.469], [4.523, 5.539, 23.319], [1.021, 1.662, 21.851], [4.537, 8.348, 23.38], [7.992, 0.278, 16.291], [1.251, 6.531, 19.711], [6.276, 4.249, 22.947], [8.03, 8.348, 23.378], [6.281, 8.032, 21.556], [4.527, 8.097, 18.014], [8.049, 2.306, 15.797], [9.774, 5.508, 21.372], [0.966, 7.82, 18.216], [8.016, 1.544, 19.71], [9.784, 9.5, 22.949], [9.784, 8.03, 21.564], [4.754, 4.768, 18.23], [6.204, 1.165, 17.119], [4.526, 0.594, 14.518], [1.036, 8.345, 23.385], [8.099, 8.549, 16.21], [6.496, 7.283, 15.394], [2.83, 0.652, 19.181], [8.026, 1.664, 21.847], [6.284, 9.497, 22.948], [10.267, 5.102, 15.201], [7.877, 6.881, 19.779], [6.278, 0.256, 21.366], [8.022, 5.541, 23.325], [8.031, 6.915, 21.852], [4.527, 0.289, 23.321], [2.772, 2.776, 21.568], [9.779, 0.255, 21.361], [2.767, 5.504, 21.37], [2.073, 1.445, 17.484], [7.701, 9.961, 18.361], [4.516, 6.769, 19.724], [2.347, 0.014, 15.394], [1.025, 5.537, 23.33], [2.782, 9.498, 22.953], [10.0, 8.989, 19.078], [9.773, 2.782, 21.56], [6.818, 6.967, 13.468], [2.613, 5.349, 14.876], [2.46, 1.449, 12.897], [9.995, 0.427, 17.113], [6.102, 3.927, 16.11], [4.933, 6.116, 15.806], [4.046, 2.818, 15.531], [5.918, 2.302, 15.533], [1.348, 2.992, 16.974], [1.11, 7.258, 14.086], [1.145, 4.349, 14.338], [7.07, 0.1, 14.612], [2.862, 1.629, 14.611], [2.444, 4.25, 17.598], [3.828, 9.563, 15.093], [1.202, 10.325, 16.711], [3.574, 8.03, 14.341], [2.856, 6.98, 17.735], [9.821, 6.8, 17.547], [5.907, 0.579, 13.417], [4.233, 4.575, 16.386]]}, "run_times": ["melt and quench of 2 cells with the learned potential PET-MAD, 64 runs (165 atoms): 2,324 to 6,083 s each on 4 vCPUs (AMD EPYC, Intel Xeon).", "r²SCAN relaxation, 128 runs (165 atoms): 109 to 715 s each on 16 vCPUs (AMD EPYC, Intel Xeon).", "HSE06 single point, 4 runs (165 atoms): 461 to 932 s each on 16 vCPUs (AMD EPYC, Intel Xeon)."]}